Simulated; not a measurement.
{"material": "amorphous SiO₂/largely crystalline HfO₂ with an oxide layer of 50% Ge and 50% Tl", "family": "dipole layers between amorphous silica and largely crystalline hafnia", "design": {"dopant": "Tl", "codopant": "Ge", "share": 50}, "added_cations_1e14_per_cm2": {"Ge": 3.63, "Tl": 3.63}, "method": "Learned potentials made this structure. NEP89 quenched the two films, and PET-MAD relaxed them, and then, with every mass set to 25 u, melted the middle of the stack at 5000 K, held it at 3200 K for 4.5 ps, cooled it to 1400 K in 9 ps and then to 100 K, and relaxed it. r²SCAN at 500 eV (PAW, Γ point, dipole correction) then relaxed it for up to 12 steps, towards 0.12 eV/Å. Atoms tagged 0 stayed where the potentials put them, and those tagged 2 moved as one body. The undoped stacks' and crystalline oxides' values were calculated beforehand in the DFT code, with the same PAW files. A threshold shift is the vacuum step of a blank, which is the same stack with a layer of HfO₂, less this stack's.", "check_against_measurements": "This method missed its check: for six elements, differences between mean shifts were 0.32 V off, where 0.25 was allowed and predicting no change gives 0.44. That supports a large change's direction, and not its size. The other quantities are unchecked. No measured shift was compared for Ge. No measured shift was compared for Tl.", "limits": "There is no silicon channel, gate metal or fixed charge, and the layer was put at the interface by hand. The potentials have no explicit long-range electrostatics. PET-MAD's energies favour large dipoles more than r²SCAN's do, so it probably exaggerates differences between layers. The slab's free faces can set its gap. The melt's height is fixed by an assumed volume for each oxide, which the added thickness mostly repeats.", "note": "This is one small glass. Its step scatters from glass to glass by 0.6 to 1.2 V, depending on the layer, so only the mean of many is a prediction. A state's shares are as the DFT code divides it among the atoms, and another division would give other shares.", "zero_of_the_shifts": "The blank only adds HfO₂ to HfO₂, which should shift nothing, yet its vacuum step lies 0.26 ± 0.05 V from that of the stack with no layer, for an unknown cause. So the zero of these shifts is unsure by about that much, and those from the blank were mostly more negative than the measured ones.", "threshold_shift_of_all_cells_V": {"mean": -0.809, "standard_error": 0.084, "cells": 128, "mean_from_the_stack_with_no_layer": -0.544}, "r2SCAN": {"vacuum_step_hafnia_less_silica_eV": -0.02, "slab_gap_eV": 4.097, "highest_filled_state_shares": {"Si": 0.0, "O": 0.95, "Hf": 0.05, "Tl": 0.0, "Ge": 0.0}, "lowest_empty_state_shares": {"Si": 0.02, "O": 0.39, "Hf": 0.07, "Tl": 0.5, "Ge": 0.02}, "threshold_shift_V": -1.385, "largest_force_left_eV_per_angstrom": 0.358, "dopants": {"Ge": {"effective_coordination_number": 3.97, "oxygen_bond_angstrom": 1.746, "share_of_its_oxygens_on_Si": 0.47, "share_of_its_oxygens_on_Hf": 0.47}, "Tl": {"effective_coordination_number": 4.82, "oxygen_bond_angstrom": 2.78, "share_of_its_oxygens_on_Si": 0.52, "share_of_its_oxygens_on_Hf": 0.48}}, "Si_O_Si_bridges": 44, "oxygens_on_one_Si": 9, "O_O_bonds": 0}, "structure_from_the_learned_potentials": {"cell_angstrom": [10.5, 10.5, 29.0], "elements": "Si O Si O O Si Si O Si O O O O Si O Si O O O O Si O Si O O Si Si Si O O O O Si O O Si O O O Si O O O Si O Si O O O O O O O Si Si O O O O O O O Si Si Si O Si O O Si O O O Hf O O O Hf Hf O Hf O O O O O O O O O O Hf O O O Hf O O O Hf O O O O O Hf O O O Hf O Hf O Hf Hf O Hf O O O O O Hf Hf O Hf Hf O O O Hf O Hf Hf O O Hf O O O Hf O Hf Hf Tl O O O O Ge Tl Tl Ge O Tl O Ge O O O Ge O", "tags": "000011000110111111111010000111101010110101001101010011001110000000001100122111212212122122211111112122112221221221221211122211112212211221222111111111111111111111", "positions_angstrom": [[4.75, 7.036, 8.646], [2.42, 5.132, 5.9], [0.911, 1.338, 6.165], [9.968, 1.146, 5.396], [5.775, 2.9, 11.447], [7.206, 5.51, 9.286], [4.015, 5.354, 6.278], [6.361, 6.863, 8.856], [9.177, 10.267, 5.829], [10.115, 8.002, 9.805], [5.493, 0.489, 11.785], [8.077, 5.046, 7.999], [2.039, 3.041, 13.342], [4.037, 0.618, 10.96], [4.984, 5.165, 12.064], [10.329, 8.173, 11.449], [3.545, 4.317, 10.065], [9.346, 7.171, 12.295], [3.013, 1.824, 11.306], [2.155, 8.638, 9.482], [2.013, 4.59, 9.493], [4.184, 5.686, 7.887], [2.911, 8.232, 10.993], [8.884, 2.545, 8.111], [4.571, 6.675, 5.49], [6.017, 2.934, 6.253], [1.333, 4.062, 6.494], [6.658, 1.55, 11.331], [1.383, 7.92, 11.754], [4.265, 6.144, 17.306], [3.269, 9.795, 11.317], [9.097, 10.41, 7.469], [1.665, 2.589, 11.831], [2.568, 8.235, 5.509], [8.296, 2.922, 15.009], [8.727, 3.839, 7.138], [9.8, 9.67, 11.909], [8.136, 1.295, 11.991], [7.56, 3.459, 6.048], [7.958, 6.303, 12.244], [10.188, 4.301, 6.5], [7.019, 1.256, 9.752], [1.618, 2.688, 5.659], [0.97, 7.788, 8.862], [1.434, 6.135, 9.223], [9.62, 0.734, 11.486], [4.386, 8.223, 7.586], [0.356, 1.613, 12.004], [6.209, 0.022, 7.505], [9.691, 0.718, 9.875], [0.701, 8.116, 7.327], [10.209, 9.089, 5.309], [1.238, 3.75, 10.72], [9.393, 2.294, 16.059], [6.171, 10.5, 5.875], [0.667, 1.459, 7.765], [8.005, 5.741, 10.684], [1.662, 2.409, 17.967], [4.146, 7.359, 10.107], [5.818, 1.536, 5.414], [7.659, 10.104, 5.299], [1.819, 3.884, 8.015], [4.148, 8.184, 5.963], [5.887, 1.155, 8.615], [1.2, 8.951, 6.023], [4.926, 4.071, 5.86], [9.696, 1.158, 8.355], [5.078, 9.391, 5.374], [7.825, 5.218, 13.446], [4.996, 4.203, 10.791], [1.77, 10.483, 6.035], [5.759, 2.565, 7.824], [6.672, 9.742, 18.079], [4.324, 2.57, 23.277], [0.324, 9.574, 21.688], [4.399, 4.241, 19.029], [2.802, 1.03, 15.632], [5.296, 9.619, 19.572], [6.99, 7.82, 22.174], [6.695, 7.866, 19.939], [4.327, 6.069, 23.276], [3.181, 0.821, 23.698], [1.53, 9.632, 17.964], [5.623, 7.819, 23.646], [6.67, 5.942, 18.187], [0.326, 6.072, 21.688], [5.575, 9.573, 21.69], [3.36, 8.121, 16.029], [0.371, 4.32, 23.643], [8.1, 2.57, 21.885], [8.103, 6.071, 21.883], [4.312, 4.062, 16.893], [9.64, 1.034, 19.541], [6.44, 7.883, 16.382], [4.112, 7.679, 19.569], [5.292, 5.973, 19.575], [9.151, 6.478, 18.601], [1.6, 0.815, 20.01], [8.431, 4.321, 23.696], [0.391, 5.968, 19.54], [5.572, 2.572, 21.69], [3.182, 7.821, 23.698], [4.051, 9.656, 17.982], [1.259, 7.877, 19.996], [0.321, 2.569, 21.685], [9.576, 2.569, 23.273], [3.18, 4.321, 23.701], [3.641, 7.688, 12.47], [5.622, 4.32, 23.646], [9.579, 9.57, 23.276], [2.69, 3.903, 15.797], [9.575, 6.069, 23.273], [0.374, 0.822, 23.645], [8.158, 4.486, 18.335], [1.739, 4.321, 22.172], [2.852, 9.572, 21.886], [2.891, 0.882, 18.207], [5.575, 6.07, 21.689], [6.752, 0.782, 20.072], [4.512, 2.153, 17.596], [1.558, 4.348, 20.07], [8.433, 0.822, 23.701], [4.326, 9.571, 23.275], [6.989, 0.821, 22.175], [8.816, 0.856, 16.521], [0.281, 9.723, 19.554], [7.623, 7.8, 18.103], [9.611, 3.164, 17.445], [2.85, 2.572, 21.887], [2.853, 6.07, 21.886], [5.544, 2.531, 19.522], [5.622, 0.822, 23.647], [1.739, 0.82, 22.171], [2.748, 7.932, 18.046], [7.141, 2.585, 18.228], [8.101, 9.571, 21.892], [1.741, 7.821, 22.172], [0.279, 2.215, 15.232], [8.432, 7.818, 23.7], [0.373, 7.822, 23.644], [6.988, 4.321, 22.172], [8.368, 5.322, 16.323], [8.073, 0.673, 18.372], [0.412, 2.693, 19.443], [7.356, 8.949, 10.079], [9.106, 9.208, 18.573], [6.66, 7.322, 12.327], [9.586, 4.266, 19.707], [5.878, 4.11, 15.677], [1.995, 2.469, 15.051], [1.735, 9.44, 14.642], [5.485, 0.392, 15.719], [4.89, 7.232, 15.997], [4.231, 0.922, 19.796], [0.52, 5.742, 15.649], [6.739, 4.319, 20.09], [7.504, 4.488, 15.073], [5.043, 6.392, 14.48], [1.463, 6.369, 17.881], [4.508, 0.793, 9.398], [5.022, 6.739, 12.78], [6.036, 4.484, 9.592]]}, "structure_after_r2SCAN": {"cell_angstrom": [10.5, 10.5, 29.0], "elements": "Si O Si O O Si Si O Si O O O O Si O Si O O O O Si O Si O O Si Si Si O O O O Si O O Si O O O Si O O O Si O Si O O O O O O O Si Si O O O O O O O Si Si Si O Si O O Si O O O Hf O O O Hf Hf O Hf O O O O O O O O O O Hf O O O Hf O O O Hf O O O O O Hf O O O Hf O Hf O Hf Hf O Hf O O O O O Hf Hf O Hf Hf O O O Hf O Hf Hf O O Hf O O O Hf O Hf Hf Tl O O O O Ge Tl Tl Ge O Tl O Ge O O O Ge O", "tags": "000011000110111111111010000111101010110101001101010011001110000000001100122111212212122122211111112122112221221221221211122211112212211221222111111111111111111111", "positions_angstrom": [[4.75, 7.036, 8.646], [2.42, 5.132, 5.9], [0.911, 1.338, 6.165], [9.968, 1.146, 5.396], [5.714, 2.944, 11.473], [7.21, 5.521, 9.268], [4.015, 5.354, 6.278], [6.361, 6.863, 8.856], [9.177, 10.267, 5.829], [10.128, 8.118, 9.78], [5.444, 0.549, 11.754], [8.077, 5.046, 7.999], [2.394, 3.276, 12.967], [4.006, 0.605, 10.888], [5.031, 5.245, 12.107], [10.335, 8.335, 11.423], [3.523, 4.382, 10.112], [9.316, 7.36, 12.217], [2.865, 1.73, 11.057], [2.167, 8.64, 9.457], [2.012, 4.63, 9.463], [4.184, 5.686, 7.887], [2.894, 8.227, 10.981], [8.884, 2.545, 8.111], [4.571, 6.675, 5.49], [6.017, 2.934, 6.253], [1.333, 4.062, 6.494], [6.616, 1.609, 11.339], [1.362, 8.008, 11.727], [4.68, 6.98, 17.037], [3.336, 9.756, 11.309], [9.097, 10.41, 7.469], [1.678, 2.661, 11.674], [2.568, 8.235, 5.509], [8.476, 3.462, 14.908], [8.727, 3.839, 7.138], [9.85, 9.824, 11.916], [8.108, 1.393, 11.989], [7.56, 3.459, 6.048], [7.964, 6.486, 12.032], [10.188, 4.301, 6.5], [6.994, 1.315, 9.763], [1.618, 2.688, 5.659], [0.97, 7.788, 8.862], [1.411, 6.16, 9.187], [9.617, 0.879, 11.512], [4.386, 8.223, 7.586], [0.33, 1.79, 12.056], [6.209, 0.022, 7.505], [9.7, 0.815, 9.896], [0.701, 8.116, 7.327], [10.209, 9.089, 5.309], [1.164, 3.772, 10.58], [9.816, 3.111, 15.762], [6.171, 10.5, 5.875], [0.667, 1.459, 7.765], [8.147, 5.808, 10.546], [2.424, 3.62, 17.606], [4.13, 7.34, 10.091], [5.818, 1.536, 5.414], [7.659, 10.104, 5.299], [1.819, 3.884, 8.015], [4.148, 8.184, 5.963], [5.887, 1.155, 8.615], [1.2, 8.951, 6.023], [4.926, 4.071, 5.86], [9.696, 1.158, 8.355], [5.078, 9.391, 5.374], [7.755, 5.422, 13.194], [4.982, 4.277, 10.845], [1.77, 10.483, 6.035], [5.759, 2.565, 7.824], [7.168, 10.711, 17.618], [4.827, 3.551, 22.825], [0.827, 10.554, 21.237], [4.824, 5.116, 18.759], [3.006, 1.897, 15.496], [5.791, 10.556, 19.133], [7.493, 8.801, 21.722], [7.198, 8.843, 19.508], [4.83, 7.05, 22.824], [3.684, 1.802, 23.247], [1.982, 10.558, 17.522], [6.126, 8.799, 23.195], [7.15, 6.91, 17.792], [0.829, 7.053, 21.236], [6.077, 10.553, 21.238], [3.812, 8.941, 15.645], [0.874, 5.301, 23.192], [8.603, 3.551, 21.433], [8.605, 7.051, 21.432], [4.372, 4.848, 16.692], [10.162, 1.995, 19.176], [6.81, 8.786, 15.998], [4.616, 8.642, 19.151], [5.742, 6.883, 19.135], [9.642, 7.399, 18.045], [2.096, 1.814, 19.511], [8.933, 5.301, 23.244], [0.85, 6.947, 19.09], [6.074, 3.552, 21.238], [3.685, 8.802, 23.246], [4.521, 10.596, 17.537], [1.778, 8.842, 19.538], [0.824, 3.55, 21.234], [10.079, 3.55, 22.821], [3.683, 5.302, 23.249], [3.556, 7.603, 12.423], [6.125, 5.3, 23.194], [10.081, 10.55, 22.825], [3.027, 4.804, 15.192], [10.078, 7.05, 22.822], [0.877, 1.802, 23.194], [8.605, 5.402, 17.961], [2.242, 5.301, 21.721], [3.355, 10.552, 21.434], [3.362, 1.804, 17.784], [6.077, 7.05, 21.237], [7.253, 1.711, 19.646], [5.001, 3.01, 17.238], [2.037, 5.359, 19.626], [8.935, 1.803, 23.249], [4.829, 10.551, 22.823], [7.492, 1.801, 21.723], [9.562, 1.597, 16.237], [0.763, 10.694, 19.132], [8.099, 8.738, 17.693], [10.128, 3.974, 17.145], [3.352, 3.552, 21.436], [3.356, 7.05, 21.435], [6.026, 3.43, 19.088], [6.125, 1.803, 23.196], [2.242, 1.8, 21.72], [3.206, 8.858, 17.681], [7.653, 3.481, 17.82], [8.604, 10.552, 21.441], [2.244, 8.801, 21.72], [0.569, 3.357, 14.794], [8.935, 8.798, 23.248], [0.876, 8.802, 23.193], [7.491, 5.301, 21.72], [8.653, 5.944, 15.914], [8.602, 1.608, 18.016], [0.941, 3.697, 18.985], [7.485, 9.008, 9.804], [9.566, 10.124, 18.286], [6.648, 7.47, 11.885], [10.085, 5.244, 19.291], [6.02, 4.812, 15.578], [2.302, 3.294, 14.725], [1.974, 10.286, 14.56], [5.971, 0.996, 15.385], [5.306, 7.994, 15.682], [4.724, 1.817, 19.401], [0.844, 6.567, 15.192], [7.228, 5.263, 19.634], [7.614, 4.994, 14.916], [5.509, 7.006, 14.275], [1.943, 7.292, 17.438], [4.508, 0.742, 9.339], [5.093, 6.911, 12.599], [6.04, 4.517, 9.643]]}, "run_times": ["melt and quench of 2 cells with the learned potential PET-MAD, 64 runs (162 atoms): 2,270 to 5,699 s each on 4 vCPUs (AMD EPYC, Intel Xeon).", "r²SCAN relaxation, 128 runs (162 atoms): 89 to 699 s each on 16 vCPUs (AMD EPYC, Intel Xeon).", "HSE06 single point, 4 runs (162 atoms): 408 to 1,136 s each on 16 vCPUs (AMD EPYC, Intel Xeon)."]}